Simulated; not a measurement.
{"formula": "Sc6Co16Si7", "space_group": "Fm-3m", "property": "shifts of the vibrations at Γ with pressure", "method": {"name": "harmonic modes at Γ, from force constants by displacements in r²SCAN, in cells with 2% less and more volume, with the shape and atoms relaxed, in the same magnetic order", "program": "The DFT code, with our own scripts for the modes and their slopes", "known_error": "In our only test on a metal, Sb, the slope was nearly twice the measured one, while in 14 insulators without moments, half of 62 measured slopes, all under 10 cm⁻¹ per GPa, were met within 0.4."}, "notes": ["A Grüneisen parameter is −d ln ν/d ln V, and a slope is that times the frequency over the bulk modulus, both at zero pressure and 0 K.", "In our tests, two codes' Grüneisen parameters differed by up to 0.15 for lines above 170 cm⁻¹, and mostly by up to 0.4 for those from 90 to 150, and none under 90 was compared. For a line near 90 cm⁻¹ that pressure softens fast, they were −5.9 and −4.4.", "In our tests on 20 non-magnetic metals in r²SCAN, 1.5 times the k-points along each axis changed the highest line's Grüneisen parameter by 3% or less in 18, and by 10 and 14% in the other two.", "The k-points can move a metal's low modes far: in our tests a denser mesh raised one by half in one metal, and made a large imaginary one real in another.", "The remaining notes are on the crystal's structure and ground state.", "r²SCAN can give a metal moments that are too large, or that the real one lacks, and can choose the wrong order."], "caution": "Some of these results are doubtful; see the notes after them.", "structure": {"cell": {"a": 11.363}, "sites": [["Sc", "24e", 0.2838, 0, 0], ["Co", "32f", 0.1205, 0.1205, 0.1205], ["Co", "32f", 0.3266, 0.3266, 0.3266], ["Si", "4a", 0, 0, 0], ["Si", "24d", 0, 0.25, 0.25]], "relaxed_in": "r²SCAN", "starting_structure": "a calculated one from the Materials Project"}, "values": {"highest_mode_slope_cm-1_per_GPa": 4.9, "highest_mode_gruneisen_parameter": 1.8, "least_gruneisen_parameter_of_modes_from_50_cm-1": 0.89, "modes": [{"frequency_cm-1": 127, "symmetry": "Eg", "allowed_in": "Raman", "gruneisen_parameter": 1.3, "slope_cm-1_per_GPa": 1.0, "kinetic_energy_and_motion": "Sc 62%, Co 38%"}, {"frequency_cm-1": 158, "symmetry": "T2g", "allowed_in": "Raman", "gruneisen_parameter": 1.1, "slope_cm-1_per_GPa": 1.1, "kinetic_energy_and_motion": "Co 98%"}, {"frequency_cm-1": 158, "symmetry": "T1g", "allowed_in": "neither Raman nor infrared", "gruneisen_parameter": 1.6, "slope_cm-1_per_GPa": 1.6, "kinetic_energy_and_motion": "Co 89%"}, {"frequency_cm-1": 165, "symmetry": "T2u", "allowed_in": "neither Raman nor infrared", "gruneisen_parameter": 1.5, "slope_cm-1_per_GPa": 1.5, "kinetic_energy_and_motion": "Co 60%, Sc 23%, Si 17%"}, {"frequency_cm-1": 169, "symmetry": "T1u", "allowed_in": "infrared", "gruneisen_parameter": 1.4, "slope_cm-1_per_GPa": 1.4, "kinetic_energy_and_motion": "Sc 52%, Co 39%"}, {"frequency_cm-1": 172, "symmetry": "Eu", "allowed_in": "neither Raman nor infrared", "gruneisen_parameter": 1.27, "slope_cm-1_per_GPa": 1.4, "kinetic_energy_and_motion": "Co 97%"}, {"frequency_cm-1": 173, "symmetry": "T1u", "allowed_in": "infrared", "gruneisen_parameter": 1.29, "slope_cm-1_per_GPa": 1.4, "kinetic_energy_and_motion": "Co 79%"}, {"frequency_cm-1": 195, "symmetry": "T2g", "allowed_in": "Raman", "gruneisen_parameter": 1.66, "slope_cm-1_per_GPa": 2.0, "kinetic_energy_and_motion": "Co 96%"}, {"frequency_cm-1": 200, "symmetry": "T2u", "allowed_in": "neither Raman nor infrared", "gruneisen_parameter": 0.95, "slope_cm-1_per_GPa": 1.2, "kinetic_energy_and_motion": "Sc 34%, Si 33%, Co 33%"}, {"frequency_cm-1": 202, "symmetry": "T1u", "allowed_in": "infrared", "gruneisen_parameter": 1.22, "slope_cm-1_per_GPa": 1.5, "kinetic_energy_and_motion": "Sc 39%, Co 32%, Si 29%"}, {"frequency_cm-1": 202, "symmetry": "A1g", "allowed_in": "Raman", "gruneisen_parameter": 1.54, "slope_cm-1_per_GPa": 1.9, "kinetic_energy_and_motion": "Sc 92%"}, {"frequency_cm-1": 202, "symmetry": "Eu", "allowed_in": "neither Raman nor infrared", "gruneisen_parameter": 1.26, "slope_cm-1_per_GPa": 1.6, "kinetic_energy_and_motion": "Co 79%, Si 21%"}, {"frequency_cm-1": 208, "symmetry": "T2g", "allowed_in": "Raman", "gruneisen_parameter": 1.83, "slope_cm-1_per_GPa": 2.4, "kinetic_energy_and_motion": "Co 90%"}, {"frequency_cm-1": 213, "symmetry": "A2u", "allowed_in": "neither Raman nor infrared", "gruneisen_parameter": 1.26, "slope_cm-1_per_GPa": 1.7, "kinetic_energy_and_motion": "Co 94%"}, {"frequency_cm-1": 218, "symmetry": "T1g", "allowed_in": "neither Raman nor infrared", "gruneisen_parameter": 1.38, "slope_cm-1_per_GPa": 1.9, "kinetic_energy_and_motion": "Sc 51%, Co 49%"}, {"frequency_cm-1": 220, "symmetry": "T1u", "allowed_in": "infrared", "gruneisen_parameter": 1.16, "slope_cm-1_per_GPa": 1.6, "kinetic_energy_and_motion": "Co 67%, Sc 20%"}, {"frequency_cm-1": 227, "symmetry": "Eg", "allowed_in": "Raman", "gruneisen_parameter": 1.24, "slope_cm-1_per_GPa": 1.8, "kinetic_energy_and_motion": "Co 63%, Sc 37%"}, {"frequency_cm-1": 229, "symmetry": "T2u", "allowed_in": "neither Raman nor infrared", "gruneisen_parameter": 1.38, "slope_cm-1_per_GPa": 2.0, "kinetic_energy_and_motion": "Co 73%, Sc 19%"}, {"frequency_cm-1": 235, "symmetry": "T1u", "allowed_in": "infrared", "gruneisen_parameter": 1.54, "slope_cm-1_per_GPa": 2.2, "kinetic_energy_and_motion": "Co 48%, Si 26%, Sc 26%"}, {"frequency_cm-1": 243, "symmetry": "T2g", "allowed_in": "Raman", "gruneisen_parameter": 1.9, "slope_cm-1_per_GPa": 2.9, "kinetic_energy_and_motion": "Sc 83%, Co 17%"}, {"frequency_cm-1": 251, "symmetry": "T1g", "allowed_in": "neither Raman nor infrared", "gruneisen_parameter": 1.6, "slope_cm-1_per_GPa": 2.5, "kinetic_energy_and_motion": "Co 62%, Sc 38%"}, {"frequency_cm-1": 267, "symmetry": "A2u", "allowed_in": "neither Raman nor infrared", "gruneisen_parameter": 0.89, "slope_cm-1_per_GPa": 1.5, "kinetic_energy_and_motion": "Co 100%"}, {"frequency_cm-1": 267, "symmetry": "A1g", "allowed_in": "Raman", "gruneisen_parameter": 1.75, "slope_cm-1_per_GPa": 2.9, "kinetic_energy_and_motion": "Co 92%"}, {"frequency_cm-1": 285, "symmetry": "T2u", "allowed_in": "neither Raman nor infrared", "gruneisen_parameter": 1.92, "slope_cm-1_per_GPa": 3.4, "kinetic_energy_and_motion": "Si 74%; stretches Co–Si"}, {"frequency_cm-1": 287, "symmetry": "T2g", "allowed_in": "Raman", "gruneisen_parameter": 1.57, "slope_cm-1_per_GPa": 2.8, "kinetic_energy_and_motion": "Co 100%"}, {"frequency_cm-1": 289, "symmetry": "A1g", "allowed_in": "Raman", "gruneisen_parameter": 1.1, "slope_cm-1_per_GPa": 2.0, "kinetic_energy_and_motion": "Co 100%"}, {"frequency_cm-1": 293, "symmetry": "Eg", "allowed_in": "Raman", "gruneisen_parameter": 1.54, "slope_cm-1_per_GPa": 2.8, "kinetic_energy_and_motion": "Co 99%"}, {"frequency_cm-1": 297, "symmetry": "T1u", "allowed_in": "infrared", "gruneisen_parameter": 1.87, "slope_cm-1_per_GPa": 3.4, "kinetic_energy_and_motion": "Si 75%, Sc 17%; stretches Co–Si"}, {"frequency_cm-1": 329, "symmetry": "T1u", "allowed_in": "infrared", "gruneisen_parameter": 1.93, "slope_cm-1_per_GPa": 3.9, "kinetic_energy_and_motion": "Si 79%, Sc 17%; stretches Co–Si"}, {"frequency_cm-1": 339, "symmetry": "T1u", "allowed_in": "infrared", "gruneisen_parameter": 2.41, "slope_cm-1_per_GPa": 5.0, "kinetic_energy_and_motion": "Si 67%, Co 31%; stretches Co–Si"}, {"frequency_cm-1": 354, "symmetry": "T2u", "allowed_in": "neither Raman nor infrared", "gruneisen_parameter": 1.73, "slope_cm-1_per_GPa": 3.8, "kinetic_energy_and_motion": "Si 69%, Co 21%; stretches Co–Si"}, {"frequency_cm-1": 385, "symmetry": "A2u", "allowed_in": "neither Raman nor infrared", "gruneisen_parameter": 2.1, "slope_cm-1_per_GPa": 5.0, "kinetic_energy_and_motion": "Si 94%; stretches Co–Si"}, {"frequency_cm-1": 431, "symmetry": "T1u", "allowed_in": "infrared", "gruneisen_parameter": 1.81, "slope_cm-1_per_GPa": 4.8, "kinetic_energy_and_motion": "Si 75%, Co 25%; stretches Co–Si"}, {"frequency_cm-1": 442, "symmetry": "Eu", "allowed_in": "neither Raman nor infrared", "gruneisen_parameter": 1.8, "slope_cm-1_per_GPa": 4.9, "kinetic_energy_and_motion": "Si 76%, Co 24%; stretches Co–Si"}], "bulk_modulus_GPa": 162}, "ground_state": {"method": "r²SCAN", "program": "dft", "energy_above_hull_meV_per_atom": 0, "magnetic_order": "antiferromagnetic"}, "notes_on_the_results": {"notes": ["If it's really a metal, free electrons largely hide the infrared lines.", "A separate calculation of its harmonic spectrum, by frozen waves, found no imaginary mode at its own wavevectors."]}, "run_times": {"this_property": ["r²SCAN relaxation in a fixed cell, 3 runs (29 atoms, 6×6×6 k-mesh, spin-polarised): from 67 s (2 steps) to 3.1 min (4 steps) on 16 vCPUs (AMD EPYC), summing to 5.9 min.", "r²SCAN finite-difference Γ-point phonons with their ground state, 3 runs (29 atoms, 6×6×6 k-mesh, spin-polarised): 38 to 54 min each on 16 vCPUs, summing to 2.4 h.", "Together these used 40 vCPU-hours."]}}